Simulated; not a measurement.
{"formula": "Mg2Ag7Sn2Bi", "space_group": "Cmmm", "property": "Bader charges", "method": {"name": "r²SCAN, with Bader's analysis of the density", "program": "our DFT code", "known_error": "In our tests on over 100 crystals, our DFT code's and VASP's mean charges of an element differed by 0.01 e in the median, and by about 0.3 e at most, in perchlorates, where our DFT code's match a calculation with all the electrons."}, "notes": ["Sites are numbered by element in the order of the structure's list, and are given only where an element's atoms differ by 0.05 e or more.", "A Bader charge is not an oxidation state: in a salt it's usually smaller, and in an alloy it also counts how the atoms share the space.", "Our own script averages the atoms' charges, and gives any maximum of the density on a bond between two like atoms of a non-metal or metalloid to those atoms.", "Electrons between the atoms, as in an electride, count as an atom's unless the density has a maximum there.", "The values leave out spin–orbit coupling.", "The remaining notes are on the crystal's structure and ground state.", "r²SCAN puts grey tin, the reference for Sn, about 0.1 eV per atom too far below white tin, the metal (against the real difference in Mehl et al., arXiv:2010.07168). So a metal's formation energy can be about 0.1 eV too high for each Sn atom, as our fit to measured intermetallics also finds, with a wide scatter. That changes its energy above the hull only where elemental Sn is a competing phase."], "structure": {"cell": {"a": 5.963, "b": 6.285, "c": 13.208}, "sites": [["Mg", "4k", 0, 0, 0.317], ["Ag", "2a", 0, 0, 0], ["Ag", "4h", 0.2441, 0, 0.5], ["Ag", "8m", 0.25, 0.25, 0.1676], ["Sn", "4l", 0, 0.5, 0.3161], ["Bi", "2b", 0.5, 0, 0]], "relaxed_in": "r²SCAN", "starting_structure": "a calculated one from the Alexandria database"}, "values": {"mean_charges_e": {"Mg": 1.55, "Ag": -0.34, "Sn": -0.4, "Bi": 0.11}, "charges_of_unlike_sites_e": {"Ag1": -0.06, "Ag2": -0.46, "Ag3": -0.36}, "mean_basin_volumes_Å3": {"Mg": 6.7, "Ag": 21.9, "Sn": 28.0, "Bi": 24.6}}, "ground_state": {"method": "r²SCAN", "program": "our DFT code", "energy_above_hull_meV_per_atom": 111, "magnetic_order": "none"}, "run_times": {"this_property": ["Our DFT code, r²SCAN single point with Bader charges (12 atoms, 432 k-points): 21 s on 16 vCPUs (Intel Xeon)."]}}